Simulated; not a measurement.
{"formula": "K3Ce2PuTe6", "space_group": "C2/m", "property": "band gap", "method": {"name": "HSE06, without phonons or spin–orbit coupling", "program": "dft", "known_error": "We have no test on such magnets, and in our tests on four magnetic dioxides of actinides HSE06 missed the measured gap by 0.3 eV on average."}, "notes": ["The least direct gap is taken within one spin.", "Spin–orbit coupling, which is left out, splits a partly filled f shell, and may change this gap markedly.", "Coordinates of k are in the reciprocal axes of the conventional cell.", "The remaining notes are on the crystal's structure and ground state.", "r²SCAN leaves the 4f electron of trivalent Ce at the Fermi level, which can make an insulator a metal. A partly filled 4f shell has several states in r²SCAN, and a calculation can end in one that is up to 0.1 eV per atom above the lowest.", "A partly filled 5f shell has several states in r²SCAN, and a calculation can end in one that is up to 0.1 eV per atom above the lowest, with another gap and another ranking of the magnetic orders.", "r²SCAN+rVV10 can choose the wrong magnetic order, or give one to a crystal that really has none."], "caution": "The crystal's structure or ground state is in some doubt; see the notes after the results.", "structure": {"cell": {"a": 8.023, "b": 13.858, "c": 8.489, "beta": 108.35}, "sites": [["K", "2a", 0, 0, 0], ["K", "4g", 0, 0.332, 0], ["Ce", "4h", 0, 0.1665, 0.5], ["Pu", "2d", 0, 0.5, 0.5], ["Te", "4i", 0.2427, 0, 0.7177], ["Te", "8j", 0.2372, 0.3355, 0.7169]], "relaxed_in": "r²SCAN+rVV10", "starting_structure": "a calculated one from the Alexandria database"}, "values": {"band_gap_eV": 1.89, "gap_type": "indirect", "valence_top_at": "Γ", "conduction_bottom_at": "zone-boundary point k = (0, 1, 0)", "least_direct_gap_eV": 2.2, "least_direct_gap_at": "Γ", "band_gap_with_spin_orbit_eV": null}, "ground_state": {"method": "r²SCAN+rVV10", "program": "dft", "energy_above_hull_meV_per_atom": 0, "band_gap_eV": 0.45, "band_gap_with_spin_orbit_eV": 0.52, "magnetic_order": "ferromagnetic", "kind_of_order_is_decided_in_this_method": false}, "notes_on_the_results": {"notes": ["Both edges belong to the majority spin.", "HSE06 with spin–orbit coupling isn't set up here for magnets. The change that the coupling makes in r²SCAN+rVV10 would leave a gap of 1.96 eV, but what it does to this partly filled shell there needn't hold in HSE06.", "The remaining notes are on the crystal's structure and ground state.", "The ground state's moments on plutonium are the spins alone, without the orbital moments that spin–orbit coupling brings. The real moments on plutonium, and their order, may be quite different, or they may vanish.", "The magnetic order is undecided, since the lowest states are too close to rank with confidence."]}, "run_times": {"this_property": ["HSE06 single point with band energies (12 atoms, 3×3×3 k-mesh, bands at 8 k-points, spin-polarised): 34 min on 16 vCPUs (Intel Xeon).", "HSE06 single point with band energies (12 atoms, 3×3×3 k-mesh, bands at 8 k-points, spin-polarised): 7.4 min on 32 vCPUs (AMD EPYC).", "PBEsol+U single point, 2 runs (12 atoms, 8 k-points, spin-polarised): 15 s to 1.8 min each on 4 vCPUs (AMD EPYC).", "PBEsol+U search for the lowest filling of the orbitals (12 atoms, 8 k-points, spin-polarised, light settings): 69 s on 4 vCPUs (AMD EPYC).", "Together these used 13 vCPU-hours."]}}